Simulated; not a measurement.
{"step": "CH3C(O)NCH* → CH3C(O)NC* + H*", "face": "Ir(111)", "about": "Part of a network of reactions for the thermal atomic layer deposition of Ir on itself. The slab was cut from the crystal at rev-vdW-DF2's lattice (a = 3.859 Å), and is 11.1 Å thick, with its lowest 67% of atoms held. In rev-vdW-DF2's tests of this slab with Cl, CO and an adatom, a finer k-mesh than the energies' moved an energy of adsorption by up to 0.02 eV (1.0%), a wider cell (where the site was the same) by 0.05 eV (2.3%), and more held layers by 0.06 eV (2.9%), where the percentages are of those energies' mean size.", "method": "Plane-wave PAW DFT in our DFT code. rev-vdW-DF2 made the structures and vibrations, from starts that learned potentials proposed, and r²SCAN+rVV10, optB88-vdW and RPBE are single points on those structures. optB88-vdW is close kin to rev-vdW-DF2, so their agreement shows little, and RPBE has no dispersion, so it binds large fragments too weakly. A star marks what is adsorbed. Each fragment is alone in its cell on a clean face, where a film that grows is crowded and rough. Energies are electronic, with no zero-point energy unless they say so. The slab is Ir96, with its lowest 64 atoms held, in a cell of 1.03 nm² by 30 Å, with a dipole correction. Its k-mesh is 2×2 shifted for structures and 3×3 shifted for energies, which are extrapolated from a Gaussian smearing of 0.2 eV. Each energy had a search for lower electronic states. rev-vdW-DF2's also tested for a magnet, and the other methods have spin only where it found one. Wavenumbers are with the slab held still, so by the reduced mass the stretch of a bond to one of its atoms is too low, by up to about half where that atom is much the lighter. Reactants and products are each at their lowest found, and apart, from runs that aren't among those timed here. Atoms count as bonded within 1.22 times the sum of their covalent radii plus 0.1 Å, and hollows of different stacking aren't told apart.", "search": "The learned potential PET-MAD began 18 scans and 40 guesses with the bonds half made, and refined the lowest, which it also tried at 24 other places. Another learned potential climbed from 32 copies of the lowest tops. A second search began from a low pose of CH3C(O)NCH* that DFT had relaxed, and DFT also tried pulling that apart. DFT tried 3 of the lowest paths, and a lower one may exist. Moves between sites and conformers are taken to be faster than the step. One calculator jumped between all these structures, which is the likely cause of any warning on its trajectory's energy.", "known_errors": ["Against 15 barriers of small molecules on Ru, Rh, Ir and NiAl, derived from measurements (three are those of functionals that match molecular beams, one of them RPBE), the mean absolute error was 0.41 eV (46% of the mean size) in rev-vdW-DF2, 0.50 (55%) in r²SCAN+rVV10, 0.35 (39%) in optB88-vdW and 0.16 (18%) in RPBE. On average rev-vdW-DF2 put the 7 from the gas 0.56 eV (77%) too low, the 5 splittings on the surface 0.29 eV (31%) too low and the 3 recombinations 0.28 eV (22%) too high. In rev-vdW-DF2, 29 differences between them of over 0.2 eV (0.87 on average) were 58% off, and 86% had the right sign. So rev-vdW-DF2 missed our pass mark (0.2 eV and 25%, with differences under 50% off and 85% right in sign). RPBE met it. Trends between faces are barely tested. No measured case had a halogen, a precursor or a large ligand, or was on Mo or a silicide.", "A random 162 steps were searched again on PET-MAD alone, about three times as hard and from another seed. In rev-vdW-DF2 its top was over 0.1 eV lower (about 14% of a typical barrier) in 24, and that much higher in 11. Only 10 of the lower ones were converged saddles that lead to the products, and those were at most 0.5 eV lower.", "As a test of the program alone, VASP made r²SCAN+rVV10 single points on the same structures for 1099 steps of smaller fragments without spin. Its barriers differed from our DFT code's by a mean 0.004 eV (0.6% of their mean size), and by at most 0.03."], "outcome": "On the lowest proposed path DFT found no saddle, and its start relaxed straight to the products. The top is no stationary point: DFT relaxed it with its reacting coordinates held where PET-MAD's path was highest, and with springs on any other bond within the adsorbate that was about to part.", "top_above_the_reactants_eV": {"r²SCAN+rVV10": 0.59, "optB88-vdW": 0.54, "RPBE": 0.33}, "reaction_energy_eV": {"rev-vdW-DF2": -0.26, "r²SCAN+rVV10": -0.27, "optB88-vdW": -0.28, "RPBE": -0.44, "range": "0.18 eV, 58% of their mean size (0.02 eV without RPBE)", "signs": "agree"}, "rates": {"about": "By transition-state theory, at kT/h over the highest in free energy of the top and the two sides, with no tunnelling, diffusion or count of equivalent paths. Where two fragments meet, a constant is per site, and is to be multiplied by both coverages. The adsorbate's atoms vibrate harmonically on a rigid slab, with imaginary modes and those under 50 cm⁻¹ raised to that, which understates the entropy of what is loosely bound.", "°C": [200, 300, 400], "forward": {"rev-vdW-DF2_zero_point_change_to_the_top_eV": -0.1, "rev-vdW-DF2_prefactor_over_the_top_at_300_°C_per_s": "5.7e+12", "log10_rate_constant_per_s": {"rev-vdW-DF2": [7.8, 8.7, 9.4], "r²SCAN+rVV10": [7.5, 8.4, 9.1], "optB88-vdW": [8.0, 8.9, 9.5], "RPBE": [10.3, 10.7, 11.1], "range": [2.8, 2.3, 2.0], "range_without_RPBE": [0.5, 0.5, 0.4]}}, "backward": {"rev-vdW-DF2_zero_point_change_to_the_top_eV": 0.02, "rev-vdW-DF2_prefactor_over_the_top_at_300_°C_per_s": "1.5e+12", "log10_rate_constant_per_s": {"rev-vdW-DF2": [3.3, 4.8, 5.9], "r²SCAN+rVV10": [2.8, 4.4, 5.6], "optB88-vdW": [3.3, 4.8, 5.9], "RPBE": [3.7, 5.2, 6.2], "range": [0.9, 0.8, 0.6], "range_without_RPBE": [0.5, 0.4, 0.3]}}}, "in_rev-vdW-DF2": {"apart": {"CH3C(O)NCH*": "C to 2 Ir; N to 2 Ir; O to 1 Ir", "CH3C(O)NC*": "C to 3 Ir; O to 1 Ir", "H*": "H to 1 Ir"}, "along_the_path": {"top": {"eV_against_the_top_on_the_structures_mesh": 0.0, "parting_C1–H2_Å": 1.27, "bonded": "C to 3 Ir; H to 1 Ir; O to 1 Ir"}, "after": {"eV_against_the_top_on_the_structures_mesh": -0.71, "parting_C1–H2_Å": 2.44, "bonded": "C to 3 Ir; H to 1 Ir; O to 1 Ir"}}, "at_the_top": {"bonds_to_the_slab_Å": {"C1–Ir(s)": [2.06, 2.06, 2.34], "H2–Ir(s)": [1.76], "O9–Ir(s)": [2.07]}, "own_bonds_Å": {"C1–H2": 1.27, "C1–N3": 1.34, "N3–C4": 1.33, "C4–C5": 1.5, "C5–H6": 1.09, "C5–H7": 1.1, "C5–H8": 1.1, "C4–O9": 1.29}, "bader_charge_e": -0.53, "bader_charges_e": {"C1": 0.24, "H2": -0.0, "N3": -1.13, "C4": 1.26, "C5": 0.04, "H6": 0.04, "H7": 0.04, "H8": 0.04, "O9": -1.05}, "work_function_eV": {"clean": 5.75, "with_it": 5.16}, "d_band_centre_of_the_bonded_atoms_when_clean_eV": -2.13, "largest_move_of_a_slab_atom_Å": 0.11, "wavenumbers_cm-1": "52 66 94 158 209 229 283 350 458 513 540 570 645 867 1000 1012 1182 1254 1309 1348 1403 1422 1441 1732 2957 3020 3070", "structure_Å": "C1 0.00 0.00 1.48; H2 -1.08 0.63 1.72; N3 0.43 -0.25 2.72; C4 1.55 -0.90 3.00; C5 1.90 -1.08 4.45; H6 1.07 -0.75 5.08; H7 2.14 -2.13 4.65; H8 2.80 -0.48 4.68; O9 2.41 -1.40 2.17; Ir(s) -0.25 -1.47 0.05; Ir(s) -1.62 0.94 0.08; Ir(s) 1.15 0.96 0.05; Ir(s) 2.51 -1.45 0.11"}}, "notes": ["Another path has a saddle in rev-vdW-DF2, at +0.20 eV from this top."], "run_times": ["a search for a fragment's poses with the learned potential PET-MAD (105 atoms): 1,485 s on 16 vCPUs (Intel Xeon).", "a search for a step's saddles with the learned potential PET-MAD, 2 runs (105 atoms): 1,335 to 1,526 s each on 16 vCPUs (AMD EPYC, Intel Xeon).", "rev-vdW-DF2 search for a saddle and its ends in our DFT code, with the learned potential PET-MAD choosing the steps, 4 runs (105 atoms): 2,277 to 4,602 s each on 16 vCPUs (AMD EPYC, Intel Xeon).", "rev-vdW-DF2 relaxation of a slab in our DFT code (96 atoms): 58 s on 16 vCPUs (AMD EPYC).", "rev-vdW-DF2 single point on a slab in our DFT code, with a search for lower electronic states, 3 runs (96 to 105 atoms): 37 to 1,794 s each on 16 vCPUs (AMD EPYC, Intel Xeon).", "r²SCAN+rVV10 single point on a slab in our DFT code, with a search for lower electronic states, 2 runs (96 to 105 atoms): 276 to 397 s each on 16 vCPUs (AMD EPYC).", "optB88-vdW single point on a slab in our DFT code, with a search for lower electronic states, 2 runs (96 to 105 atoms): 70 to 115 s each on 16 vCPUs (AMD EPYC, Intel Xeon).", "RPBE single point on a slab in our DFT code, with a search for lower electronic states, 2 runs (96 to 105 atoms): 52 to 159 s each on 16 vCPUs (AMD EPYC, Intel Xeon).", "searches for saddles and their ends with a learned potential, and not DFT (105 atoms): 28 s on one shared H100.", "rev-vdW-DF2 force constants of an adsorbate by finite differences in our DFT code, 2 runs (105 atoms): 2,070 to 2,112 s each on 16 vCPUs (Intel Xeon)."]}